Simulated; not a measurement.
{"formula": "InCr3VTe8", "space_group": "R3m", "property": "phonon spectrum", "method": {"name": "harmonic phonons by finite displacements in r²SCAN+rVV10", "program": "Our DFT code for the forces and phonopy 4.13 for the interpolation, with our own scripts for the force constants and sums", "known_error": "In our tests of r²SCAN, 11 of 136 crystals with a measured structure had an imaginary mode, and in 7 crystals whose lowest mode was at 20i to 73i cm⁻¹, VASP's lay within 9 cm⁻¹ of it."}, "notes": ["The force constants are from frozen waves at 4 distinct wavevectors, on a superlattice that is at least 15 Å across.", "The electrons are smeared by 0.15 eV, which weakens any anomaly that comes from the Fermi surface.", "The zone's boundary is listed only where a wave doubles the cell.", "The k-points can move a metal's low modes far: in our tests a denser mesh raised one by half in one metal, and made a large imaginary one real in another.", "The dispersion's lines are in the reciprocal axes of the conventional cell, and run from Γ up to the wave that doubles the primitive cell. A point with * is interpolated, which is least sure for the lowest branches, and can make a real mode imaginary.", "A negative frequency is an imaginary one.", "Wavevectors q are in the reciprocal axes of the conventional cell.", "The values leave out spin–orbit coupling.", "The remaining notes are on the crystal's structure and ground state.", "r²SCAN+rVV10 can give a metal moments that are too large, or that the real one lacks, and can choose the wrong order."], "caution": "Some of these results are doubtful; see the notes after them.", "values": {"has_imaginary_modes": true, "most_imaginary_frequency_cm-1": -41, "most_imaginary_at": "q = (1/2, 0, 1/2)", "highest_frequency_cm-1": 236, "optical_frequencies_at_gamma_cm-1": [38, 38, 64, 64, 64, 67, 75, 75, 93, 93, 93, 96, 97, 97, 108, 108, 118, 119, 119, 123, 168, 168, 170, 182, 185, 185, 198, 198, 201, 201, 210, 210, 228, 228, 234, 236], "frequencies_at_zone_boundary_cm-1": {"q = (1/2, 0, 1/2)": [-41, 30, 34, 50, 52, 58, 58, 72, 77, 79, 84, 86, 89, 96, 100, 101, 102, 103, 111, 112, 115, 116, 123, 150, 160, 173, 181, 184, 192, 198, 199, 204, 208, 209, 217, 222, 226, 230, 233], "q = (0, 1/2, 1)": [5, 35, 47, 48, 57, 64, 68, 72, 76, 80, 85, 85, 89, 93, 97, 100, 103, 108, 108, 112, 113, 118, 123, 147, 171, 175, 181, 185, 192, 199, 200, 204, 207, 209, 213, 224, 226, 227, 230], "q = (0, 0, 3/2)": [20, 20, 41, 41, 58, 65, 66, 66, 81, 81, 81, 86, 95, 95, 100, 101, 102, 102, 112, 112, 115, 115, 128, 150, 176, 176, 186, 186, 192, 197, 202, 202, 205, 209, 209, 227, 227, 230, 235]}, "dispersion_cm-1": {"(ζ, 0, 0)": {"ζ = 0": [0, 0, 0, 38, 38, 64, 65, 65, 67, 75, 75, 93, 93, 93, 96, 97, 97, 108, 108, 118, 119, 119, 123, 168, 168, 170, 182, 185, 185, 198, 198, 201, 201, 210, 210, 228, 228, 234, 236], "ζ = 1/2*": [-34, 34, 39, 49, 54, 61, 63, 68, 76, 78, 83, 87, 89, 96, 99, 101, 102, 106, 111, 111, 115, 115, 124, 149, 163, 173, 181, 184, 192, 199, 199, 204, 208, 209, 216, 222, 226, 230, 231], "ζ = 3/4*": [-10, 35, 35, 48, 55, 57, 65, 68, 76, 77, 80, 91, 94, 94, 100, 100, 102, 106, 110, 113, 115, 115, 125, 151, 168, 175, 183, 185, 192, 198, 200, 202, 206, 209, 212, 225, 228, 231, 232], "ζ = 3/2": [5, 35, 47, 48, 57, 64, 68, 72, 76, 80, 85, 85, 89, 93, 97, 100, 103, 108, 108, 112, 113, 118, 123, 147, 171, 175, 181, 185, 192, 199, 200, 204, 207, 209, 213, 224, 226, 227, 230]}, "(ζ, ζ, 0)": {"ζ = 0": [0, 0, 0, 38, 38, 64, 65, 65, 67, 75, 75, 93, 93, 93, 96, 97, 97, 108, 108, 118, 119, 119, 123, 168, 168, 170, 182, 185, 185, 198, 198, 201, 201, 210, 210, 228, 228, 234, 236], "ζ = 1/4*": [-21, 29, 35, 51, 55, 61, 64, 67, 70, 75, 81, 87, 91, 97, 100, 101, 102, 106, 110, 111, 115, 116, 123, 150, 165, 170, 181, 184, 192, 198, 201, 202, 207, 210, 216, 223, 227, 229, 231], "ζ = 1/3*": [10, 32, 43, 50, 55, 62, 64, 68, 74, 78, 81, 88, 89, 96, 96, 102, 103, 106, 111, 113, 114, 115, 124, 147, 169, 171, 181, 185, 192, 198, 202, 203, 207, 210, 215, 224, 225, 228, 230], "ζ = 1/2": [5, 35, 47, 48, 57, 64, 68, 72, 76, 80, 85, 85, 89, 93, 97, 100, 103, 108, 108, 112, 113, 118, 123, 147, 171, 175, 181, 185, 192, 199, 200, 204, 207, 209, 213, 224, 226, 227, 230]}, "(0, 0, ζ)": {"ζ = 0": [0, 0, 0, 38, 38, 64, 65, 65, 67, 75, 75, 93, 93, 93, 96, 97, 97, 108, 108, 118, 119, 119, 123, 168, 168, 170, 182, 185, 185, 198, 198, 201, 201, 210, 210, 228, 228, 234, 236], "ζ = 3/4*": [14, 14, 41, 41, 41, 61, 63, 63, 73, 78, 78, 92, 94, 94, 98, 100, 100, 109, 110, 110, 117, 117, 126, 159, 172, 172, 185, 185, 188, 197, 201, 201, 202, 210, 210, 228, 228, 232, 235], "ζ = 3/2": [20, 20, 41, 41, 58, 65, 66, 66, 81, 81, 81, 86, 95, 95, 100, 101, 102, 102, 112, 112, 115, 115, 128, 150, 176, 176, 186, 186, 192, 197, 202, 202, 205, 209, 209, 227, 227, 230, 235]}}, "density_of_states": {"bin_width_cm-1": 20, "percent_of_modes": [2, 4, 8, 12, 13, 18, 3, 2, 5, 11, 12, 10], "percent_imaginary": 1.3}, "mean_frequency_cm-1": null, "zero_point_energy_meV_per_atom": null, "vibrational_entropy_J_per_K_mol_atoms": null, "isochoric_heat_capacity_J_per_K_mol_atoms": null}, "structure": {"cell": {"a": 8.056, "c": 19.456}, "sites": [["In", "3a", 0, 0, 0], ["Cr", "9b", 0.1568, 0.8432, 0.4574], ["V", "3a", 0, 0, 0.6044], ["Te", "3a", 0, 0, 0.3756], ["Te", "3a", 0, 0, 0.8585], ["Te", "9b", 0.1447, 0.8553, 0.7078], ["Te", "9b", 0.1675, 0.8325, 0.2014]], "relaxed_in": "r²SCAN+rVV10", "starting_structure": "a calculated one, made by putting other elements into a structure from the Materials Project or the Crystallography Open Database and relaxing it with the learned potential PET-OMat"}, "ground_state": {"method": "r²SCAN+rVV10", "program": "our DFT code", "energy_above_hull_meV_per_atom": 33, "magnetic_order": "ferromagnetic"}, "notes_on_the_results": {"notes": ["The imaginary modes weren't calculated again with more k-points, although too few can make one where the bands are steep.", "There are imaginary modes at 1 of the 4 wavevectors that were calculated. The lowest calculated mode is 41i cm⁻¹ at q = (1/2, 0, 1/2). It has 60% of its kinetic energy on Te, 27% on V and 10% on Cr, and moves the atoms mostly perpendicular to c. V moves furthest. So in r²SCAN the crystal would distort at 0 K, but that functional can invent such a mode in a magnetic metal. In our test it gave a stable ferromagnet (hcp Co) a mode of about 250i cm⁻¹ in two codes, where PBEsol has a real one at 266 cm⁻¹.", "The sums over the modes don't count as values, since they need every mode to be real. With every imaginary mode, which is 1.3% of all, taken as a real one of the same size, the sums over the zone give a mean frequency of 130 cm⁻¹, a zero-point energy of 24.1 meV per atom, and at 298 K an entropy of 41.2 and a heat capacity of 24.0 J/(K·mol of atoms). The lowest gap in the spectrum runs from 128 to 146 cm⁻¹.", "It's calculated as a metal, without LO–TO splitting, so if the real crystal has a gap, the top of each band of modes may be too low.", "The forces are those of its calculated ferromagnetic order at 0 K.", "The remaining notes are on the crystal's structure and ground state.", "The V ions lie on a symmetry axis and, by a rough count from the net moment, may have their d level partly filled, and no run started from a Jahn–Teller distortion that alternates from ion to ion. So r²SCAN+rVV10 could have missed a gap that needs such a distortion, or an order of the orbitals or charges."]}, "run_times": {"this_property": ["Our DFT code, r²SCAN+rVV10 single point, 77 runs (spin-polarised): from 36 s (13 atoms, 128 k-points) to 3.6 min (26 atoms, 64 k-points) on 16 vCPUs (AMD EPYC), summing to 2.6 h.", "phonopy, phonon spectrum and thermal properties from given force constants (13 atoms): 3 s on 4 vCPUs (AMD EPYC).", "phonopy, phonon density of states from given force constants (13 atoms): 3 s on 4 vCPUs (AMD EPYC).", "phonopy, phonon dispersion from given force constants (13 atoms): 2 s on 4 vCPUs (AMD EPYC).", "Together these used 41 vCPU-hours."]}}